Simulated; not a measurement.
{"formula": "LiMgIrH6", "space_group": "P-43m", "property": "relaxed structure and formation energy", "method": {"name": "r²SCAN", "program": "dft", "known_error": "On compounds other than oxides and halides in our tests, it missed measured formation enthalpies by 0.06 eV per atom and volumes by 1.6% on average. Its competing phases and elements may have used any of our builds. Put on one zero, their energies agreed within 0.13 meV per atom in nine of ten, but about one magnetic run in fifty ended in another state."}, "notes": ["A learned potential took the relaxation's first steps, and DFT finished it. No distortion of lower symmetry was looked for, except any that an order of spins or orbitals brings, so the crystal may be unstable against one.", "The values with spin–orbit coupling rest on a further run, with no atom moved. All the others leave it out.", "The hull is built from a list of measured and predicted phases of these elements, in the same method. Most of those were relaxed by a learned potential and then loosely by DFT, which in a few left the potential's cell as it was.", "In our tests the cohesive energies of 22 transition metals missed by 0.4 eV per atom on average, and a compound carries its elements' errors in proportion.", "The formation energy leaves out zero-point energy, which matters with so much hydrogen.", "A label such as Li1 counts that element's sites, in the structure's order.", "The formation energy is relative to bcc Li, hcp Mg, fcc Ir and H₂ molecules.", "Our list of phases has no other structure of this formula, so none was compared.", "The relaxed crystal is itself among the listed phases, one from the Materials Project.", "The gap in r²SCAN is typically 20 to 30% too narrow, by our tests."], "structure": {"cell": {"a": 6.641}, "sites": [["Li", "1a", 0, 0, 0], ["Li", "3d", 0.5, 0, 0], ["Mg", "1b", 0.5, 0.5, 0.5], ["Mg", "3c", 0, 0.5, 0.5], ["Ir", "4e", 0.2578, 0.2578, 0.2578], ["H", "12i", 0.2495, 0.2495, 0.506], ["H", "12i", 0.2516, 0.2516, 0.0095]], "relaxed_in": "r²SCAN", "before_relaxation": {"source": "a calculated one from the Materials Project", "space_group": "P-43m", "cell": {"a": 6.663}, "sites": [["Li", "1a", 0, 0, 0], ["Li", "3d", 0.5, 0, 0], ["Mg", "1b", 0.5, 0.5, 0.5], ["Mg", "3c", 0, 0.5, 0.5], ["Ir", "4e", 0.2568, 0.2568, 0.2568], ["H", "12i", 0.2476, 0.2476, 0.5072], ["H", "12i", 0.2496, 0.2496, 0.0065]]}}, "values": {"formation_energy_eV_per_atom": -0.482, "energy_above_hull_meV_per_atom": 0, "cohesive_energy_eV_per_atom": 3.2, "band_gap_eV": 3.95, "gap_is_direct": false, "least_direct_gap_eV": 4.26, "density_g_per_cm3": 5.2, "volume_Å3_per_atom": 8.14, "magnetic_order": "none", "formation_energy_with_spin_orbit_eV_per_atom": -0.48, "band_gap_with_spin_orbit_eV": 3.88, "least_direct_gap_with_spin_orbit_eV": 4.05, "dimensions_of_bonding": 3, "is_polar": false, "nearest_neighbours_Å": {"Ir–H": 1.65, "Mg–H": 2.33, "Li–H": 2.34}, "neighbours": {"Li1 and Li2": "12 H at 2.34 to 2.36 Å [LiH₁₂ cuboctahedron]", "Mg1 and Mg2": "12 H at 2.33 to 2.35 Å [MgH₁₂ cuboctahedron]", "Ir": "6 H at 1.65 Å [IrH₆ octahedron, angles 87 to 94°]", "H1": "1 Ir at 1.65 Å, 1 Li at 2.34 Å and 3 Mg at 2.35 Å", "H2": "1 Ir at 1.65 Å, 1 Mg at 2.33 Å and 3 Li (2 at 2.35 and 1 at 2.36 Å)"}, "shortest_distances_of_other_pairs_Å": {"Mg–Ir": 2.79, "Li–Ir": 2.91, "Li–Li": 3.32, "Li–Mg": 3.32, "Mg–Mg": 3.32}, "lowest_mixture_of_other_formulas": [{"formula": "Mg3Ir2H12", "space_group": "Cm", "share_of_atoms": 0.63, "formation_energy_eV_per_atom": -0.403, "structure_is_by_analogy": true}, {"formula": "Li3IrH6", "space_group": "Pnma", "share_of_atoms": 0.37, "formation_energy_eV_per_atom": -0.531, "structure_is_from": "the Materials Project"}], "energy_above_that_mixture_meV_per_atom": -31}, "notes_on_the_results": {"notes": ["Through its 12 H, Li1 shares faces with 6 Li and 4 Ir, and corners with 12 Mg. Through its 12 H, Li2 shares faces with 2 Li, 4 Mg and 4 Ir, and corners with 8 Li and 4 Mg. Through its 12 H, Mg1 shares faces with 6 Mg and 4 Ir, and corners with 12 Li. Through its 12 H, Mg2 shares faces with 4 Li, 2 Mg and 4 Ir, and corners with 4 Li and 8 Mg. Through its 6 H, Ir shares faces with 4 Li and 4 Mg.", "No moments survive from a start with parallel spins.", "The band gap is indirect, from a point near k = (0.38, 0.38, 0) to Γ. The least direct gap lies at Γ. Here k is in the reciprocal axes of the conventional cell."]}, "run_times": {"relaxation_and_ground_state": ["The learned potential PET-MAD, first guess at the structure, which DFT may not use (36 atoms): 12 s on 4 vCPUs (AMD EPYC).", "r²SCAN single point, 3 runs (36 atoms): from 11 s (3×3×3 k-mesh) to 20 s (128 k-points) on 4 vCPUs (Intel Xeon), summing to 51 s.", "r²SCAN relaxation (36 atoms, 32 k-points, 5 steps): 18 s on 4 vCPUs (Intel Xeon).", "r²SCAN single point with band energies (36 atoms, 32 k-points, bands at 20 k-points): 7 s on 16 vCPUs (AMD EPYC).", "r²SCAN single point with band energies (36 atoms, 32 k-points, bands at 11 k-points): 11 s on 4 vCPUs (AMD EPYC).", "r²SCAN+SOC single point with band energies (36 atoms, 3×3×3 k-mesh, bands at 9 k-points): 11 s on 16 vCPUs (Intel Xeon).", "Together these used 11 vCPU-minutes."]}}